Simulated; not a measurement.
{"formula": "Rb7K5O6", "space_group": "Amm2", "property": "refractive index and optical absorption", "method": {"name": "r²SCAN+rVV10 by independent particles, moved to HSE06's gap, without excitons, local fields, phonons or spin–orbit coupling", "program": "dft", "known_error": "In our tests on 54 crystals with direct gaps over 1.2 eV, it missed the refractive index measured below the gap by 3% on average, while Abbe numbers were about a quarter too high, and absorption near the edge was often only half the measured."}, "notes": ["The onsets share the error of HSE06's gap. In our tests on 150 semiconductors to which it gave 1 to 4 eV, HSE06 missed the measured gap by 0.3 eV on average, and was up to about 1 eV too narrow in ionic ones."], "caution": "Some of these results are doubtful; see the notes after them.", "structure": {"cell": {"a": 12.938, "b": 8.853, "c": 8.369}, "sites": [["Rb", "2a", 0, 0, 0], ["Rb", "4e", 0.5, 0.1905, 0.2594], ["Rb", "8f", 0.1693, 0.1903, 0.3606], ["K", "2a", 0, 0, 0.6246], ["K", "4c", 0.344, 0, 0.6245], ["K", "4c", 0.3271, 0, 0.9999], ["O", "2a", 0, 0, 0.3155], ["O", "2b", 0.5, 0, 0.842], ["O", "4c", 0.1724, 0, 0.7851], ["O", "4c", 0.3346, 0, 0.3126]], "relaxed_in": "r²SCAN+rVV10", "starting_structure": "a calculated one from the Alexandria database"}, "values": {"refractive_index_at_long_wavelengths": 1.75, "electronic_permittivity": 3.06, "refractive_index_at_589_nm": 1.98, "refractive_index_at_589_nm_by_polarisation": {"along a": 1.88, "along b": 2.12, "along c": 1.94}, "birefringence_at_long_wavelengths": 0.067, "birefringence_at_589_nm": 0.242, "abbe_number": null, "onset_of_direct_absorption_at_1_per_μm_eV": 2.08, "onset_above_band_gap_eV": 0.27, "onset_of_direct_absorption_at_10_per_μm_eV": 2.9, "direct_absorption_at_589_nm_per_μm": 1.5, "efficiency_of_an_ideal_solar_cell_0.5_μm_thick_by_direct_absorption_percent": 17.8}, "ground_state": {"method": "r²SCAN+rVV10", "program": "dft", "energy_above_hull_meV_per_atom": 87, "magnetic_order": "none"}, "notes_on_the_results": {"notes": ["Every transition is moved up by 0.97 eV, which makes the least direct gap 1.91 eV, as in HSE06. The band gap in HSE06 is 1.81 eV, and without phonons nothing is absorbed between the two.", "The transition across r²SCAN+rVV10's least direct gap, at Γ, is forbidden or nearly so: its Kane energy 2|p|²/m is under 0.01 eV. No transition at that point up to 3.0 eV higher has a mean Kane energy of 1 eV.", "Some polarisation reaches 1 per μm at 2.05 eV, and at 2.37 eV all of them do, a spread of 0.32 eV. By axis, it is first reached at 2.37 eV along a, 2.05 eV along b and 2.12 eV along c.", "Up to 9 eV, the mean ε₂, smoothed by 0.1 eV, has peaks of 1.5 at 4.2 eV and 2.3 at 6.2 eV.", "Light of 589 nm lies above the direct gap, so the index there is the real part of a complex one, which we haven't tested and which can change fast with the wavelength. The mean index rises by 0.0776 from 656 to 486 nm, for an Abbe number of 12.6, which doesn't count, since the crystal absorbs at or near those wavelengths.", "Sunlight (AM1.5G) offers 19.5 mA/cm² above the band gap of 1.81 eV, of which a film 500 nm thick on a mirror, with no reflection at its front, absorbs 12.9 by direct transitions. With only the radiative loss of a perfect absorber with that gap, a film's efficiency would be 17.8%. That is as uncertain as the absorption near the edge.", "The shift exceeds the gap that it corrects, so the strength of the absorption near the edge is uncertain.", "The remaining notes are on the crystal's structure and ground state.", "At its size, the gap in r²SCAN+rVV10 is typically 20 to 40% too narrow, by our tests, and can be under half the real one."]}, "run_times": {"this_property": ["HSE06 single point with band energies (18 atoms, 63 k-points, bands at 6 k-points): 51 s on 32 vCPUs (Intel Xeon).", "r²SCAN+rVV10 single point with independent-particle optics (18 atoms, 72 k-points, 158 bands, k·p interpolation between the k-points): 46 s on 16 vCPUs (Intel Xeon).", "r²SCAN+rVV10 single point with independent-particle optics (18 atoms, 72 k-points, 1 k-point for the optics, 28 empty bands): 14 s on 16 vCPUs (AMD EPYC).", "Together these used 43 vCPU-minutes."]}}